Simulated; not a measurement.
{"material": "Ta₅Si₃ on AlSb(001)", "family": "metallic compounds on III–V and II–VI semiconductors", "design": {"semiconductor": "AlSb", "face": "(001)", "contact": "Ta5Si3"}, "name": "Ta₅Si₃ on AlSb(001)", "semiconductor": "AlSb", "semiconductor_face": "(001)", "contact": "Ta5Si3", "contact_structure": "relaxed from COD 1528331", "contact_space_group": "I4/mcm", "spin": "none, so any magnetic order is left out", "terminating_element": null, "segregated_element": null, "method": "Periodic cells of alternating semiconductor and contact, each with two interfaces and its own orientation of the contact, which takes the strain. The learned potential PET-MAD chose each cell's endings and arrangement. Our DFT code then relaxed all but the semiconductor's middle in r²SCAN (PAW, 480 eV). A barrier joins r²SCAN's Fermi level to the bulk's HSE06 band edges through the electrostatic potential in that middle, with spin–orbit coupling in the valence edge. It and the interface energy are means of the cell's two interfaces. The interface energy is against the bulk semiconductor and the strained contact, whose strain energy is the learned potential's, at the chemical potentials given, which are in the middle of any range that is left free, and against the pure element for any added atoms. That with no reservoir has each cell at the potentials that favour it least, of those that the two crystals allow. A relaxation has settled once its forces are under 0.12 eV/Å and the next step promises under 0.03 eV, or once they are under 0.35 eV/Å and two steps have gained under 0.03 eV.", "check_against_measurements": {"summary": "This method failed its comparison with measurements on such contacts. Against 47 published barriers of cleanly laid contacts on III–V crystals, nearly all pure metals and two on an antimony-covered face, it was 0.30 eV off (root mean square), and 0.19 eV too low on average. The difference between two contacts on one crystal was 0.22 eV off, which is worse than the 0.17 eV of predicting none, though the difference between two semiconductors under one metal did beat that. These compounds, the ordered alloys and interface energies are unchecked. So these values are this method's, and aren't known to be a real contact's.", "properties": {}}, "notes": ["with one cell, the barrier is that of the arrangement found, and another search could give a different one", "every interface is clean and at 0 K; the search lets the outer 3 to 4 Å of each crystal mix, which for a reactive metal can take up most or all of the contact, as that may be only 11 Å thick", "the search is short and can miss the lowest arrangement, and the barriers have no image lowering or band bending", "the k-mesh is shifted to leave out the zone's centre, so states at a band's very edge aren't sampled; a negative barrier means that the Fermi level lies in the band, and its size is rough", "VASP supplied the band edges' small steps from the k-mesh to the true extrema, and the spin–orbit shift"], "caution": "Some of these results are doubtful; see the notes after them.", "electron_barrier_eV": 0.92, "hole_barrier_eV": 0.65, "hse06_band_gap_eV": 1.57, "interface_energy_J_per_m2": 1.39, "interface_energy_with_no_reservoir_J_per_m2": 1.91, "values_are": "means over the cells", "cells_without_a_result": 0, "barrier_standard_error_eV": 0.14, "barrier_standard_error_is": "from the 0.14 eV by which such a contact's cells usually scatter", "chemical_potentials_against_the_elements_eV": {"Al": -0.27, "Sb": -0.27, "Ta": -0.53, "Si": -0.89}, "cells": [{"contact_face": "(100)", "contact_strains_percent": [4.2, -5.3], "area_angstrom2": 76.4, "formula": "Al32Sb36Si19Ta39", "electron_barrier_eV": 0.92, "hole_barrier_eV": 0.65, "interface_energy_J_per_m2": 1.39, "rough_electron_barriers_at_the_semiconductors_upper_and_lower_faces_from_the_field_in_its_middle_eV": [1.05, 0.8], "k_mesh": [4, 2, 1], "largest_force_eV_per_angstrom": 0.042, "relaxation_settled": true, "thickest_mixed_layer_angstrom": 0.4, "contact_atoms": 58, "contact_atoms_over_3.6_angstrom_from_the_semiconductors": 35, "structure_from_the_learned_potential": {"lattice_angstrom": [[4.37, 4.37, 0.0], [-8.74, 8.74, 0.0], [-1.053, 4.52, 37.799]], "species": ["Si", "Si", "Si", "Si", "Ta", "Ta", "Si", "Si", "Ta", "Ta", "Ta", "Ta", "Ta", "Ta", "Ta", "Ta", "Si", "Sb", "Ta", "Sb", "Sb", "Al", "Al", "Al", "Al", "Sb", "Sb", "Sb", "Sb", "Sb", "Al", "Al", "Al", "Al", "Sb", "Sb", "Sb", "Sb", "Al", "Al", "Al", "Al", "Sb", "Sb", "Sb", "Sb", "Al", "Al", "Al", "Al", "Sb", "Sb", "Sb", "Sb", "Al", "Al", "Al", "Al", "Sb", "Sb", "Sb", "Sb", "Al", "Al", "Al", "Al", "Sb", "Sb", "Sb", "Sb", "Al", "Al", "Al", "Al", "Sb", "Sb", "Sb", "Sb", "Al", "Al", "Al", "Al", "Sb", "Sb", "Sb", "Sb", "Ta", "Ta", "Ta", "Ta", "Ta", "Ta", "Si", "Si", "Ta", "Ta", "Ta", "Ta", "Si", "Si", "Si", "Si", "Ta", "Ta", "Ta", "Ta", "Ta", "Ta", "Ta", "Ta", "Si", "Si", "Si", "Ta", "Ta", "Si", "Si", "Si", "Ta", "Ta", "Ta", "Ta", "Ta", "Ta", "Ta", "Ta"], "cartesian_positions_angstrom": [[1.853, 3.749, -17.344], [-1.423, 9.218, -17.322], [-1.961, 4.287, -16.519], [-6.346, 8.682, -16.488], [0.231, 2.124, -16.474], [-4.193, 6.464, -16.382], [2.963, 4.848, -15.59], [-2.501, 8.154, -15.57], [0.086, 7.982, -15.486], [-2.649, 10.743, -15.476], [0.39, 4.905, -15.453], [-5.731, 11.024, -15.446], [-2.152, 5.905, -14.493], [-4.725, 8.494, -14.435], [-1.754, 2.687, -14.404], [-7.947, 8.931, -14.361], [0.796, 2.763, -13.995], [-4.796, 5.789, -13.426], [2.487, 4.322, -13.11], [0.174, 6.288, -12.879], [-4.274, 10.848, -12.872], [-2.321, 8.21, -12.906], [-2.607, 4.263, -12.356], [-6.352, 7.844, -12.345], [-6.814, 10.606, -11.816], [-0.748, 2.135, -11.709], [2.188, 4.31, -10.181], [-2.195, 8.083, -10.093], [-6.493, 8.723, -9.88], [-2.259, 5.116, -9.87], [0.008, 4.455, -8.568], [4.325, 4.312, -8.532], [-0.08, 8.744, -8.504], [-4.274, 8.68, -8.482], [-0.014, 2.205, -7.034], [0.042, 6.576, -6.944], [-4.416, 6.532, -6.918], [-4.346, 10.895, -6.962], [-2.185, 10.925, -5.408], [2.185, 2.185, -5.408], [-2.185, 2.185, -5.408], [-2.185, 6.555, -5.408], [-6.555, 8.74, -3.863], [2.185, 4.37, -3.863], [-2.185, 4.37, -3.863], [-2.185, 8.74, -3.863], [0.0, 8.74, -2.318], [-4.37, 8.74, -2.318], [0.0, 0.0, -2.318], [0.0, 4.37, -2.318], [-4.37, 6.555, -0.772], [-4.37, 10.925, -0.772], [0.0, 2.185, -0.772], [0.0, 6.555, -0.772], [-2.185, 2.185, 0.772], [-2.185, 6.555, 0.772], [-2.185, 10.925, 0.772], [2.185, 2.185, 0.772], [-2.185, 4.37, 2.318], [-2.185, 8.74, 2.318], [-6.555, 8.74, 2.318], [2.185, 4.37, 2.318], [0.0, 0.0, 3.863], [0.0, 4.37, 3.863], [-4.37, 4.37, 3.863], [-4.37, 8.74, 3.863], [0.0, 2.185, 5.408], [0.0, 6.555, 5.408], [-4.37, 6.555, 5.408], [-4.37, 10.925, 5.408], [-2.176, 10.887, 6.966], [2.179, 2.175, 6.874], [-2.186, 2.251, 6.984], [-2.194, 6.488, 6.991], [2.12, 4.337, 8.368], [-6.429, 8.787, 8.432], [-2.106, 8.677, 8.51], [-2.084, 4.369, 8.692], [0.011, 0.131, 9.723], [-4.275, 8.906, 10.086], [0.002, 8.583, 10.272], [0.337, 4.481, 10.401], [-0.872, 2.134, 11.285], [-5.198, 6.642, 11.354], [-4.579, 11.548, 11.772], [-1.587, 5.955, 11.917], [1.133, 5.958, 12.724], [-1.466, 8.619, 12.744], [1.489, 2.994, 12.745], [-4.555, 8.974, 12.815], [-2.407, 11.143, 13.76], [-0.979, 3.794, 13.806], [-6.868, 9.386, 13.785], [-3.572, 3.892, 13.802], [3.64, 5.078, 13.827], [-3.666, 6.5, 13.84], [-5.212, 11.048, 14.729], [-0.865, 6.609, 14.733], [-3.002, 8.821, 14.854], [1.321, 4.464, 14.859], [-7.927, 8.282, 15.611], [-2.492, 4.976, 15.626], [-0.696, 9.386, 15.89], [1.908, 6.772, 15.886], [-5.353, 8.25, 15.881], [0.771, 2.12, 15.876], [-0.282, 4.591, 16.974], [-2.883, 7.197, 16.974], [2.962, 4.294, 16.97], [-3.184, 10.445, 16.968], [-5.766, 10.455, 17.182], [-0.298, 7.176, 17.181], [-0.84, 2.258, 18.052], [-7.401, 8.819, 18.055], [-3.029, 4.436, 18.051], [-5.221, 6.636, 18.048], [-4.669, 11.551, 18.94], [-1.402, 6.071, 18.916], [1.49, 2.841, 19.144], [-4.639, 8.964, 19.134], [1.196, 6.047, 19.135], [-1.42, 8.668, 19.126], [-2.458, 11.15, 20.219], [3.678, 5.025, 20.226], [-3.618, 6.483, 20.226], [-0.984, 3.857, 20.238]]}, "structure_relaxed_in_r2scan": {"lattice_angstrom": [[4.37, 4.37, 0.0], [-8.74, 8.74, 0.0], [-1.086, 4.532, 37.862]], "species": ["Si", "Si", "Si", "Si", "Ta", "Ta", "Si", "Si", "Ta", "Ta", "Ta", "Ta", "Ta", "Ta", "Ta", "Ta", "Si", "Sb", "Ta", "Sb", "Sb", "Al", "Al", "Al", "Al", "Sb", "Sb", "Sb", "Sb", "Sb", "Al", "Al", "Al", "Al", "Sb", "Sb", "Sb", "Sb", "Al", "Al", "Al", "Al", "Sb", "Sb", "Sb", "Sb", "Al", "Al", "Al", "Al", "Sb", "Sb", "Sb", "Sb", "Al", "Al", "Al", "Al", "Sb", "Sb", "Sb", "Sb", "Al", "Al", "Al", "Al", "Sb", "Sb", "Sb", "Sb", "Al", "Al", "Al", "Al", "Sb", "Sb", "Sb", "Sb", "Al", "Al", "Al", "Al", "Sb", "Sb", "Sb", "Sb", "Ta", "Ta", "Ta", "Ta", "Ta", "Ta", "Si", "Si", "Ta", "Ta", "Ta", "Ta", "Si", "Si", "Si", "Si", "Ta", "Ta", "Ta", "Ta", "Ta", "Ta", "Ta", "Ta", "Si", "Si", "Si", "Ta", "Ta", "Si", "Si", "Si", "Ta", "Ta", "Ta", "Ta", "Ta", "Ta", "Ta", "Ta"], "cartesian_positions_angstrom": [[1.858, 3.739, -17.38], [-1.417, 9.208, -17.358], [-1.938, 4.273, -16.557], [-6.344, 8.684, -16.536], [0.247, 2.116, -16.507], [-4.187, 6.452, -16.418], [2.974, 4.857, -15.612], [-2.496, 8.136, -15.536], [0.099, 7.929, -15.555], [-2.668, 10.736, -15.542], [0.405, 4.92, -15.469], [-5.692, 11.012, -15.49], [-2.133, 5.842, -14.516], [-4.779, 8.479, -14.47], [-1.742, 2.706, -14.391], [-7.925, 8.902, -14.374], [0.827, 2.759, -14.038], [-4.823, 5.752, -13.509], [2.53, 4.303, -13.134], [0.213, 6.261, -12.883], [-4.252, 10.845, -12.903], [-2.373, 8.16, -12.875], [-2.58, 4.297, -12.346], [-6.336, 7.803, -12.304], [-6.797, 10.6, -11.845], [-0.74, 2.157, -11.718], [2.172, 4.338, -10.196], [-2.194, 8.043, -10.061], [-6.49, 8.781, -9.87], [-2.264, 5.099, -9.848], [0.014, 4.435, -8.555], [4.313, 4.348, -8.544], [-0.08, 8.737, -8.479], [-4.272, 8.693, -8.459], [-0.016, 2.205, -7.01], [0.036, 6.562, -6.934], [-4.416, 6.534, -6.906], [-4.35, 10.921, -6.965], [-2.185, 10.925, -5.408], [2.185, 2.185, -5.408], [-2.185, 2.185, -5.408], [-2.185, 6.555, -5.408], [-6.555, 8.74, -3.863], [2.185, 4.37, -3.863], [-2.185, 4.37, -3.863], [-2.185, 8.74, -3.863], [0.0, 8.74, -2.318], [-4.37, 8.74, -2.318], [0.0, 0.0, -2.318], [0.0, 4.37, -2.318], [-4.37, 6.555, -0.772], [-4.37, 10.925, -0.772], [0.0, 2.185, -0.772], [0.0, 6.555, -0.772], [-2.185, 2.185, 0.772], [-2.185, 6.555, 0.772], [-2.185, 10.925, 0.772], [2.185, 2.185, 0.772], [-2.185, 4.37, 2.318], [-2.185, 8.74, 2.318], [-6.555, 8.74, 2.318], [2.185, 4.37, 2.318], [0.0, 0.0, 3.863], [0.0, 4.37, 3.863], [-4.37, 4.37, 3.863], [-4.37, 8.74, 3.863], [0.0, 2.185, 5.408], [0.0, 6.555, 5.408], [-4.37, 6.555, 5.408], [-4.37, 10.925, 5.408], [-2.171, 10.916, 6.965], [2.182, 2.171, 6.877], [-2.181, 2.274, 6.974], [-2.194, 6.47, 6.982], [2.156, 4.357, 8.35], [-6.4, 8.796, 8.468], [-2.074, 8.681, 8.463], [-2.084, 4.37, 8.72], [0.03, 0.139, 9.752], [-4.188, 8.845, 10.091], [-0.024, 8.553, 10.286], [0.396, 4.479, 10.403], [-0.886, 2.158, 11.325], [-5.226, 6.634, 11.387], [-4.63, 11.568, 11.826], [-1.607, 5.955, 11.914], [1.136, 5.929, 12.737], [-1.512, 8.615, 12.755], [1.457, 3.029, 12.758], [-4.553, 8.968, 12.799], [-2.428, 11.154, 13.788], [-1.019, 3.787, 13.821], [-6.892, 9.399, 13.75], [-3.592, 3.91, 13.733], [3.607, 5.097, 13.858], [-3.714, 6.521, 13.872], [-5.237, 11.044, 14.75], [-0.882, 6.622, 14.744], [-3.037, 8.838, 14.874], [1.288, 4.465, 14.895], [-7.958, 8.276, 15.623], [-2.512, 4.994, 15.639], [-0.722, 9.394, 15.909], [1.905, 6.784, 15.902], [-5.388, 8.243, 15.898], [0.743, 2.114, 15.902], [-0.29, 4.599, 17.009], [-2.91, 7.234, 17.006], [2.921, 4.302, 17.005], [-3.211, 10.429, 17.003], [-5.787, 10.458, 17.195], [-0.315, 7.186, 17.186], [-0.856, 2.259, 18.073], [-7.421, 8.813, 18.073], [-3.052, 4.45, 18.074], [-5.248, 6.644, 18.068], [-4.697, 11.555, 18.98], [-1.423, 6.083, 18.946], [1.468, 2.856, 19.166], [-4.652, 8.973, 19.157], [1.175, 6.043, 19.152], [-1.45, 8.676, 19.152], [-2.481, 11.151, 20.239], [3.652, 5.034, 20.242], [-3.649, 6.486, 20.245], [-1.018, 3.861, 20.245]]}}], "notes_on_the_results": {"notes": ["in cell 1 the two interfaces together are rich in the semiconductor's anions, as the search could choose among a face's endings and add atoms; a real contact with fewer to draw on could have another barrier", "the search could add or remove atoms at the chemical potentials given, as if from a reservoir, and the interface energy includes what that gained; had the two crystals been their only source, with pure elements left over, the same cells would give 1.91 J/m², or less if those elements reacted in turn"]}, "run_times": ["structure search with the learned potential PET-MAD, 2 runs (74 to 126 atoms): 420 to 675 s each on 16 vCPUs (AMD EPYC).", "r²SCAN relaxation in our DFT code (126 atoms): 147 s on 16 vCPUs (AMD EPYC).", "r²SCAN single point in our DFT code (126 atoms): 451 s on 16 vCPUs (Intel Xeon)."]}